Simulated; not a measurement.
{"formula": "RbGeIO6", "space_group": "P312", "property": "Pockels effect", "method": {"name": "r²SCAN perturbation theory for χ⁽²⁾, the Raman tensors, the Born charges and the vibrations at Γ, in a clamped cell at 0 K and at low optical frequency", "program": "The DFT code, with our own scripts for combining those by Veithen, Gonze and Ghosez's formula", "known_error": "In our tests on ten bulk crystals with gaps over 1.5 eV in r²SCAN, a main entry was typically 16% from the measured one and 0.6 to 1.3 times it, but three or four times off against films of AlN and GaN, and other entries were rougher."}, "notes": ["r is in Voigt's notation, with x along a and z along c. Symmetry gives the entries that aren't listed, and all change sign in the inverted crystal.", "Each largest value is over all polarisations of the light and directions of the field. The field's sense, which isn't given, is the one that makes r positive, and its parts' signs follow that.", "A field E changes the refractive index n by −n³rE/2.", "The values leave out spin–orbit coupling.", "The remaining notes are on the crystal's structure and ground state.", "The gap in r²SCAN is typically 20 to 30% too narrow, by our tests."], "values": {"largest_r_pm_per_V": 0.55, "largest_n3r_pm_per_V": 3.01, "largest_n3r_over_the_permittivity_along_the_field_pm_per_V": 0.37, "of_the_largest_r": {"light_polarised": "at θ = 83° from z and φ = 0° from x", "field": "at θ = 90° from z and φ = 90° from x", "electrons_part_pm_per_V": 0.46, "ions_part_pm_per_V": 0.09, "clamped_permittivity_along_the_field": 8.2, "vibrations_that_give_most": [{"frequency_cm-1": 535, "part_pm_per_V": -0.64, "kinetic_energy": "87% on O and 11% on I"}, {"frequency_cm-1": 324, "part_pm_per_V": 0.61, "kinetic_energy": "68% on O and 32% on Ge"}, {"frequency_cm-1": 71, "part_pm_per_V": 0.21, "kinetic_energy": "77% on Rb"}]}, "r_pm_per_V": {"r22": 0.54, "r41": 0.07}, "electrons_parts_pm_per_V": {"r22": 0.47, "r41": 0.0}, "ions_parts_pm_per_V": {"r22": 0.07, "r41": 0.07}, "refractive_indices_for_light_polarised": {"across c": 1.766, "along c": 1.538}}, "structure": {"cell": {"a": 5.035, "c": 6.434}, "sites": [["Rb", "1a", 0, 0, 0], ["Ge", "1d", "1/3", "2/3", 0.5], ["I", "1f", "2/3", "1/3", 0.5], ["O", "6l", 0.3835, 0.002, 0.6663]], "relaxed_in": "r²SCAN", "starting_structure": "a calculated one from the Materials Project"}, "ground_state": {"method": "r²SCAN", "program": "dft", "energy_above_hull_meV_per_atom": 19, "magnetic_order": "none"}, "notes_on_the_results": {"notes": ["The electrons' response keeps r²SCAN's own gap, which is about 3.5 eV on its k-mesh, though a mesh can miss the band edges. The cell is clamped, as above its acoustic resonances, so the part that a piezoelectric strain adds is left out.", "The product n³r is largest for about the same light and field as r.", "The ratio of n³r to the clamped permittivity along the field is largest for about the same light and field as r."]}, "run_times": {"this_property": ["r²SCAN DFPT Raman tensors and χ⁽²⁾ with their ground state (9 atoms, 3×3×3 k-mesh, 4×4×4 k-mesh for the density and further k-points of its own for the field's response): 5 s on one H100 GPU.", "r²SCAN DFPT Γ-point phonons, permittivity and Born charges with their ground state (9 atoms, 81 k-points, further k-points of its own for the field's response): 42 s on 4 vCPUs (Intel Xeon 6975P-C).", "Together these used 2.8 vCPU-minutes and 5 s of an H100."]}}